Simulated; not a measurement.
{"series": "The ions of MCl5(py), in the gas", "what_changes": "the central atom, M", "about": "These values are gathered from the members' own records, and the series may have further members that aren't given here. A pair of members is compared in the methods that have both. The methods disagree on it if two put it in opposite orders, each by more than any stated margin, and it's otherwise too close to tell if one is within that margin. Signs are counted likewise. A percentage is null where the mean size is within the margin. Agreement between methods doesn't show that they're right.", "quantities": [{"quantity": "the vertical ionisation energy, in eV", "methods_and_checks": ["Single points in PySCF, in a triple-zeta basis with diffuse functions (quadruple zeta for CCSD(T)), on ωB97X-D3(BJ) structures, with a shared spin–orbit shift and, unless the value is vertical, zero-point energy. A member may never have been made. The check that follows covers only the members that are marked as within it. On 24 measured vertical ionisation energies of transition metals' compounds (d⁰ and d¹⁰ halides and oxides, metallocenes and two carbonyls), ωB97M-V is off by a mean of 0.22 eV (2.3%), which passes the limit of 5% that was set beforehand, as do its trends."], "members": [{"member": "NbCl5(py)", "ωB97M-V": 10.29, "PBE0-D3(BJ)": 9.79, "r²SCAN-D4": 9.47, "B2GP-PLYP-D3(BJ)": 10.36}, {"member": "TaCl5(py)", "ωB97M-V": 10.38, "PBE0-D3(BJ)": 9.83, "r²SCAN-D4": 9.49, "B2GP-PLYP-D3(BJ)": 10.46}, {"member": "MoCl5(py)", "note": "ωB97M-V lies 0.38 eV outside the other functionals' range for this value, so the main value is unsure. In smaller compounds of transition metals where it did so, CCSD(T) usually lay towards the others.", "ωB97M-V": 8.88, "PBE0-D3(BJ)": 8.51, "r²SCAN-D4": 8.12, "B2GP-PLYP-D3(BJ)": 8.07}, {"member": "WCl5(py)", "note": "ωB97M-V lies 0.34 eV outside the other functionals' range for this value, so the main value is unsure. In smaller compounds of transition metals where it did so, CCSD(T) usually lay towards the others.", "ωB97M-V": 8.26, "PBE0-D3(BJ)": 7.92, "r²SCAN-D4": 7.64, "B2GP-PLYP-D3(BJ)": 7.7}], "agreement": {"margin": 0.05, "all methods": {"on_each_member's_sign": {"agree": 4, "disagree": 0}, "on_each_pair's_order": {"agree": 5, "disagree": 0, "too_close_to_tell": 1}}, "PBE0-D3(BJ) against ωB97M-V": {"on_each_member's_sign": {"agree": 4, "disagree": 0}, "on_each_pair's_order": {"agree": 5, "disagree": 0, "too_close_to_tell": 1}, "mean_difference": -0.44, "mean_absolute_difference_as_percent_of_the_mean_size": 4.7, "mean_absolute_difference_in_changes_between_members_as_percent_of_their_mean_size": 9.8}, "r²SCAN-D4 against ωB97M-V": {"on_each_member's_sign": {"agree": 4, "disagree": 0}, "on_each_pair's_order": {"agree": 5, "disagree": 0, "too_close_to_tell": 1}, "mean_difference": -0.773, "mean_absolute_difference_as_percent_of_the_mean_size": 8.2, "mean_absolute_difference_in_changes_between_members_as_percent_of_their_mean_size": 11.2}, "B2GP-PLYP-D3(BJ) against ωB97M-V": {"on_each_member's_sign": {"agree": 4, "disagree": 0}, "on_each_pair's_order": {"agree": 6, "disagree": 0}, "mean_difference": -0.305, "mean_absolute_difference_as_percent_of_the_mean_size": 4.0, "mean_absolute_difference_in_changes_between_members_as_percent_of_their_mean_size": 42.5}}}, {"quantity": "the adiabatic ionisation energy, in eV", "methods_and_checks": ["Single points in PySCF, in a triple-zeta basis with diffuse functions (quadruple zeta for CCSD(T)), on ωB97X-D3(BJ) structures, with a shared spin–orbit shift and, unless the value is vertical, zero-point energy. A member may never have been made. Each ion has the lowest form that any start reached. Other isomers weren't searched for, and may lie lower. The check that follows covers only the members that are marked as within it. On 23 measured adiabatic ionisation energies of transition metals' compounds (small oxides, carbonyls, Cp compounds and three monofluorides), ωB97M-V is off by a mean of 0.22 eV (2.9%), which passes the limit of 5% that was set beforehand, as do its trends."], "members": [{"member": "NbCl5(py)", "ωB97M-V": 9.4, "PBE0-D3(BJ)": 9.23, "r²SCAN-D4": 9.22, "B2GP-PLYP-D3(BJ)": 9.35}, {"member": "TaCl5(py)", "ωB97M-V": 9.47, "PBE0-D3(BJ)": 9.29, "r²SCAN-D4": 9.26, "B2GP-PLYP-D3(BJ)": 9.42}, {"member": "MoCl5(py)", "note": "ωB97M-V lies 0.34 eV outside the other functionals' range for this value, so the main value is unsure. In smaller compounds of transition metals where it did so, CCSD(T) usually lay towards the others.", "ωB97M-V": 8.72, "PBE0-D3(BJ)": 8.39, "r²SCAN-D4": 8.1, "B2GP-PLYP-D3(BJ)": 8.04}, {"member": "WCl5(py)", "note": "ωB97M-V lies 0.32 eV outside the other functionals' range for this value, so the main value is unsure. In smaller compounds of transition metals where it did so, CCSD(T) usually lay towards the others.", "ωB97M-V": 8.07, "PBE0-D3(BJ)": 7.75, "r²SCAN-D4": 7.54, "B2GP-PLYP-D3(BJ)": 7.59}], "agreement": {"margin": 0.05, "all methods": {"on_each_member's_sign": {"agree": 4, "disagree": 0}, "on_each_pair's_order": {"agree": 5, "disagree": 0, "too_close_to_tell": 1}}, "PBE0-D3(BJ) against ωB97M-V": {"on_each_member's_sign": {"agree": 4, "disagree": 0}, "on_each_pair's_order": {"agree": 6, "disagree": 0}, "mean_difference": -0.25, "mean_absolute_difference_as_percent_of_the_mean_size": 2.8, "mean_absolute_difference_in_changes_between_members_as_percent_of_their_mean_size": 12.7}, "r²SCAN-D4 against ωB97M-V": {"on_each_member's_sign": {"agree": 4, "disagree": 0}, "on_each_pair's_order": {"agree": 5, "disagree": 0, "too_close_to_tell": 1}, "mean_difference": -0.385, "mean_absolute_difference_as_percent_of_the_mean_size": 4.3, "mean_absolute_difference_in_changes_between_members_as_percent_of_their_mean_size": 33.6}, "B2GP-PLYP-D3(BJ) against ωB97M-V": {"on_each_member's_sign": {"agree": 4, "disagree": 0}, "on_each_pair's_order": {"agree": 6, "disagree": 0}, "mean_difference": -0.315, "mean_absolute_difference_as_percent_of_the_mean_size": 3.5, "mean_absolute_difference_in_changes_between_members_as_percent_of_their_mean_size": 47.5}}}, {"quantity": "the adiabatic electron affinity, in eV", "methods_and_checks": ["Single points in PySCF, in a triple-zeta basis with diffuse functions (quadruple zeta for CCSD(T)), on ωB97X-D3(BJ) structures, with a shared spin–orbit shift and, unless the value is vertical, zero-point energy. A member may never have been made. Each ion has the lowest form that any start reached. Other isomers weren't searched for, and may lie lower. The check that follows covers only the members that are marked as within it. On 36 measured adiabatic electron affinities of transition metals' compounds (mostly oxides and carbonyls, with only two halides), ωB97M-V is off by a mean of 0.20 eV (9.8%), which passes the limit of 12% that was set beforehand, as do its trends."], "members": [{"member": "NbCl5(py)", "ωB97M-V": 3.07, "PBE0-D3(BJ)": 2.79, "r²SCAN-D4": 2.64, "B2GP-PLYP-D3(BJ)": 2.69}, {"member": "TaCl5(py)", "ωB97M-V": 2.36, "PBE0-D3(BJ)": 2.19, "r²SCAN-D4": 2.17, "B2GP-PLYP-D3(BJ)": 2.08}, {"member": "MoCl5(py)", "note": "ωB97M-V lies 0.34 eV outside the other functionals' range for this value, so the main value is unsure. In smaller compounds of transition metals where it did so, CCSD(T) usually lay towards the others.", "ωB97M-V": 4.05, "PBE0-D3(BJ)": 3.71, "r²SCAN-D4": 3.51, "B2GP-PLYP-D3(BJ)": 3.59}, {"member": "WCl5(py)", "ωB97M-V": 3.33, "PBE0-D3(BJ)": 3.08, "r²SCAN-D4": 2.98, "B2GP-PLYP-D3(BJ)": 3.0}], "agreement": {"margin": 0.05, "all methods": {"on_each_member's_sign": {"agree": 4, "disagree": 0}, "on_each_pair's_order": {"agree": 6, "disagree": 0}}, "PBE0-D3(BJ) against ωB97M-V": {"on_each_member's_sign": {"agree": 4, "disagree": 0}, "on_each_pair's_order": {"agree": 6, "disagree": 0}, "mean_difference": -0.26, "mean_absolute_difference_as_percent_of_the_mean_size": 8.1, "mean_absolute_difference_in_changes_between_members_as_percent_of_their_mean_size": 10.1}, "r²SCAN-D4 against ωB97M-V": {"on_each_member's_sign": {"agree": 4, "disagree": 0}, "on_each_pair's_order": {"agree": 6, "disagree": 0}, "mean_difference": -0.377, "mean_absolute_difference_as_percent_of_the_mean_size": 11.8, "mean_absolute_difference_in_changes_between_members_as_percent_of_their_mean_size": 21.2}, "B2GP-PLYP-D3(BJ) against ωB97M-V": {"on_each_member's_sign": {"agree": 4, "disagree": 0}, "on_each_pair's_order": {"agree": 6, "disagree": 0}, "mean_difference": -0.362, "mean_absolute_difference_as_percent_of_the_mean_size": 11.3, "mean_absolute_difference_in_changes_between_members_as_percent_of_their_mean_size": 11.1}}}, {"quantity": "the peak of the total cross section for ionisation by electrons, in Å²", "methods_and_checks": ["The binary-encounter-Bethe (BEB) model, on PySCF's Hartree–Fock orbitals with its threshold moved to DFT's ionisation energy, or on G₀W₀'s levels from ωB97X-D3(BJ). Both have core potentials beyond Ne. On 1 measured peak cross section of a transition metal's compound, BEB on Hartree–Fock's levels is off by 0.30 Å² (2.0%), but that is too few to judge."], "members": [{"member": "NbCl5(py)", "BEB on Hartree–Fock's levels": 29.8, "BEB on G₀W₀'s levels": 35.4}, {"member": "TaCl5(py)", "BEB on Hartree–Fock's levels": 29.7, "BEB on G₀W₀'s levels": 35.0}, {"member": "MoCl5(py)", "BEB on Hartree–Fock's levels": 30.1, "BEB on G₀W₀'s levels": 36.1}, {"member": "WCl5(py)", "BEB on Hartree–Fock's levels": 30.2, "BEB on G₀W₀'s levels": 36.0}], "agreement": {"BEB on G₀W₀'s levels against BEB on Hartree–Fock's levels": {"on_each_member's_sign": {"agree": 4, "disagree": 0}, "on_each_pair's_order": {"agree": 5, "disagree": 1}, "mean_difference": 5.67, "mean_absolute_difference_as_percent_of_the_mean_size": 18.9, "mean_absolute_difference_in_changes_between_members_as_percent_of_their_mean_size": 127.8}}}, {"quantity": "the mean static electronic polarisability, in Å³", "methods_and_checks": ["ωB97M-V without its VV10 term, in PySCF, with all electrons in x2c-TZVPPall and diffuse functions. The polarisability is the electronic part alone, from the dipole in small static fields. The check that follows covers only the members that are marked as within it. On 16 measured polarisabilities (of hydrides, halides, three metallocenes and OsO4), ωB97M-V is off by a mean of 0.31 Å³ (3.6%), which passes the limit of 6% that was set beforehand, as do its trends."], "members": [{"member": "NbCl5(py)", "ωB97M-V": 27.6}, {"member": "TaCl5(py)", "ωB97M-V": 26.9}, {"member": "MoCl5(py)", "ωB97M-V": 28.3}, {"member": "WCl5(py)", "ωB97M-V": 27.6}]}]}